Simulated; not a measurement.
{"formula": "Pb3(B3O7)(NO3)", "space_group": "Pnma", "property": "orbital make-up of the electronic states", "method": {"name": "r²SCAN, with Löwdin's projections of the states", "program": "our DFT code", "known_error": "In our tests on 61 crystals, our DFT code and VASP agreed within 0.05 eV on a centre and 1 point on a share nine times in ten, but another choice of orbitals often changes a share by 10 to 60% of itself, and typically moves a centre by 0.1 eV, or by 0.3 for an early metal's d and 0.7 for a metal's p."}, "notes": ["Our DFT code projects the states on free atoms' orbitals, made orthogonal by Löwdin's method, and our own script averages over energy, so counts and shares are approximate.", "A shell's centre is the mean energy of the middle 80% of its filled states, over all its element's atoms, and its marks are the means around their 10% and 90% points. Its count includes its share of the bonds, so a formally empty shell has one too.", "What a shell has below the lowest energy that is counted, as in the 2s bands of N, O and F, is left out, so its count can be short.", "Energies are from the valence-band top, and states are counted down to −12 eV, or −17 for Pb 6s. A shell may have gaps between its marks, so its centre is a mean and needn't be a level. Weight in a distant band can pull a mark far out, and the centre too.", "The shares of the highest filled and the lowest empty state are means over any states that are degenerate with them. Those within 0.3 eV can differ, since a flatter band nearby can outweigh that state.", "The rest of the states lies in shells that aren't named, such as most elements' outer s, or in no orbital, as between the atoms.", "These states are calculated without spin–orbit coupling, which would split Pb 6p.", "The remaining notes are on the crystal's structure and ground state.", "The gap in r²SCAN is typically 20 to 30% too narrow, by our tests.", "With spin–orbit coupling a gap in r²SCAN is usually too narrow, so it needn't be nearer the real one than the gap without."], "caution": "The crystal's structure or ground state is in some doubt; see the notes after the results.", "structure": {"cell": {"a": 10.392, "b": 7.987, "c": 11.162}, "sites": [["Pb", "4c", 0.2248, 0.25, 0.0387], ["Pb", "8d", 0.0802, 0.5206, 0.768], ["B", "4c", 0.1581, 0.25, 0.3046], ["B", "8d", 0.1243, 0.0982, 0.4969], ["N", "4c", 0.3863, 0.25, 0.5866], ["O", "4c", 0.0512, 0.25, 0.218], ["O", "4c", 0.1055, 0.25, 0.5559], ["O", "4c", 0.2801, 0.25, 0.2377], ["O", "4c", 0.3712, 0.25, 0.6977], ["O", "8d", 0.1038, 0.6137, 0.0308], ["O", "8d", 0.1216, 0.5448, 0.5628], ["O", "8d", 0.1519, 0.0958, 0.3772]], "relaxed_in": "r²SCAN", "starting_structure": "a measured one from the Crystallography Open Database"}, "values": {"filled_shells": {"Pb 6s": {"electrons_per_atom": 1.8, "centre_eV": -5.24, "lower_mark_eV": -7.8, "upper_mark_eV": -0.6}, "Pb 6p": {"electrons_per_atom": 1.0, "centre_eV": -2.54, "lower_mark_eV": -6.2, "upper_mark_eV": -0.6}, "B 2p": {"electrons_per_atom": 1.1, "centre_eV": -5.15, "lower_mark_eV": -7.7, "upper_mark_eV": -2.7}, "N 2p": {"electrons_per_atom": 1.8, "centre_eV": -7.96, "lower_mark_eV": -8.4, "upper_mark_eV": -7.0}, "O 2p": {"electrons_per_atom": 4.8, "centre_eV": -3.13, "lower_mark_eV": -7.6, "upper_mark_eV": -0.7}}, "shares_within_0.3_eV_of_the_valence_band_top_percent": {"O 2p": 77, "Pb 6s": 15, "Pb 6p": 7, "the rest": 1}, "shares_within_0.3_eV_of_the_conduction_band_bottom_percent": {"O 2p": 44, "N 2p": 30, "Pb 6p": 21, "the rest": 5}, "shares_of_the_highest_filled_state_percent": {"O 2p": 78, "Pb 6s": 14, "Pb 6p": 7, "the rest": 1}, "shares_of_the_lowest_empty_state_percent": {"O 2p": 40, "N 2p": 28, "Pb 6p": 25, "the rest": 6}}, "ground_state": {"method": "r²SCAN", "program": "our DFT code", "energy_above_hull_meV_per_atom": 0, "magnetic_order": "none"}, "notes_on_the_results": {"notes": ["The remaining notes are on the crystal's structure and ground state.", "The ground state's band edges weren't searched for again with spin–orbit coupling, so its gap with that may be too wide."]}, "run_times": {"this_property": ["Our DFT code, r²SCAN single point with density of states (68 atoms, 36 k-points, 210-point k-mesh for the density of states): 2.9 min on 16 vCPUs (AMD EPYC)."]}}